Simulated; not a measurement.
{"formula": "RuAl6", "space_group": "Cmcm", "property": "Seebeck coefficient against doping and temperature", "of": {"carriers": "holes"}, "method": {"name": "Boltzmann equation at a constant relaxation time, on HSE06's bands with spin–orbit coupling, as our own script fitted them to its levels and r²SCAN's", "program": "The DFT code and BoltzTraP2 26.3.1", "known_error": "In our tests on five undoped semimetals at 300 K, it had the wrong sign in two, and missed the measured coefficients by 8 to 79 μV/K, while it gave another, Fe₂VAl, a false gap of about 1 eV. In later tests with the DFT code on ScAs and WSi₂, whose bands overlap by over 1 eV, it had the right signs, and missed their small coefficients by up to 7 μV/K. Our only test on a doped crystal whose bands overlap by over 0.1 eV in r²SCAN was Cu₃SbSe₄, which is really a semiconductor, and there it missed measured coefficients by up to 370 μV/K."}, "notes": ["Each mass is that of one parabolic band with as many holes and the same conductivity or Seebeck coefficient. Those are of the holes alone, and count the undoped crystal's own among them.", "The values without an axis are for grains of all orientations side by side.", "While one sign of carrier conducts, the coefficient depends on how the relaxation time changes with energy, and not on its length. The second set of values has scattering in proportion to the density of states, which in doped crystals missed measurements by more, nearly always falling short, and sometimes had the wrong sign. Among undoped semimetals it had the measured sign in CoSi, NbP, NbAs, TaAs and ScAs, but on r²SCAN's bands not in Fe₂VAl.", "Doping only moves the Fermi level in the static crystal's bands, which is crude at 10²¹ per cm³. Phonon drag and polarons are left out, and whether the crystal can be so doped or so heated isn't calculated."], "caution": "Some of these results are doubtful; see the notes after them.", "values": {"seebeck_coefficient_microvolt_per_K": null}, "structure": {"cell": {"a": 7.463, "b": 6.514, "c": 8.934}, "sites": [["Ru", "4c", 0, 0.0354, 0.25], ["Al", "8e", 0.1805, 0, 0], ["Al", "8f", 0, 0.3577, 0.0987], ["Al", "8g", 0.1804, 0.7012, 0.25]], "relaxed_in": "r²SCAN", "starting_structure": "a calculated one from the Materials Project"}, "ground_state": {"method": "r²SCAN", "program": "dft", "energy_above_hull_meV_per_atom": 0, "magnetic_order": "none"}, "notes_on_the_results": {"notes": ["The interpolation misses further points by about 15 meV, which is more than our check allows. So the figures are only a guide, and aren't counted as this crystal's values.", "The bands are r²SCAN's, corrected by a fit to HSE06's own levels at 65 k-points. Near the edges the fit misses a point that is left out of it by about 14 meV, on average.", "The bands have an overlap of 0.80 eV, against an overlap of 0.72 eV in r²SCAN with spin–orbit coupling. A narrow gap or an overlap can change much with the method, and these results with it.", "Within 0.3 eV of their top, the valence bands have maxima at a point near k = (0, 0.61, 0.46) (4 valleys) and at a point near k = (0.51, 0.29, 0.29) (8 valleys, 0.18 eV lower). Here k is in the reciprocal axes of the conventional cell. Valleys with a barrier of under 15 meV between them count as one.", "BoltzTraP2 interpolated the bands from 789 k-points that symmetry leaves distinct, and misses further points in and around the overlap by about 15 meV.", "If the real crystal has a gap, even HSE06 may leave it too narrow or closed, since the structure was relaxed without one, which can move the bonds that set it.", "The undoped crystal's own electrons and holes change the coefficient by 10 μV/K or more up to 10²¹ per cm³ at 300 K, up to 10²¹ at 600 K and up to 10²¹ at 900 K, and the second set's often at heavier doping and lower temperature too. Those values, of which some even have their sign reversed, hang on the overlap, and on giving electrons and holes the same relaxation time.", "The undoped values hang on the overlap, and the coefficient above all on the assumption that electrons and holes have the same relaxation time. At 300 K the two sets disagree even in its sign, so the bands alone don't settle it.", "The highest power factor is sought among the dopings of 10¹⁷ to 10²¹ per cm³ that give the coefficient the carriers' own sign, and leave the Fermi level within 0.5 eV of the overlap. At 300, 600 and 900 K it is still rising at one of those limits. At 300, 600 and 900 K its coefficient is under 100 μV/K in size, so the carriers' own conduction of heat would leave a poor thermoelectric."]}, "run_times": {"this_property": ["r²SCAN+SOC single point with band energies, 11 runs (14 atoms, 288 k-points): from 10 s (bands at 4 k-points) to 60 s (bands at 131 k-points) on 16 vCPUs, summing to 4.7 min.", "Gaussian-process model of a hybrid's correction to the bands, 4 runs: 2 s each on 4 vCPUs (Intel Xeon), summing to 8 s.", "HSE06+SOC single point with band energies, 3 runs (14 atoms, 32 k-points, light settings): from 7.2 min to 11 min (both of those: bands at 16 k-points) on 16 vCPUs, summing to 27 min.", "BoltzTraP2, band interpolation and Boltzmann transport (14 atoms, 12 bands, 789 irreducible k-points): 23 s on 4 vCPUs (Intel Xeon).", "BoltzTraP2, band interpolation and search for valleys (14 atoms, 12 bands, 789 irreducible k-points): 18 s on 4 vCPUs (Intel Xeon).", "Together these used 8.4 vCPU-hours."]}}